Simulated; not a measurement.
{"formula": "HgCrO4", "space_group": "Cmcm", "property": "dielectric response", "method": {"name": "r²SCAN perturbation theory, at 0 K", "program": "dft", "known_error": "In our tests against measurements, in r²SCAN, electronic permittivities under 5, in transition metals' compounds, were typically 10% off (4 crystals), and static ones under 20 were 4% off (85, mostly measured at room temperature)."}, "notes": ["The indices and the reflectance, at normal incidence, hold well below the gap and above the vibrations, and the polarisability is by Clausius and Mossotti's relation. A single permittivity is a mean over directions, and the single index and the reflectance follow from the mean electronic permittivity. The principal indices are listed lowest first, and the birefringence is their spread.", "Tensors have x along a and y in the plane of a and b, and a Born tensor is that of the atom at its site's listed position, with a row for each direction of the field. An element's sites are numbered in the structure's order.", "The listed frequencies are harmonic, at Γ and transverse, with each degenerate set given once. Stability away from Γ wasn't calculated.", "The values leave out spin–orbit coupling.", "The remaining notes are on the crystal's structure and ground state.", "The gap in r²SCAN is typically 20 to 30% too narrow, by our tests."], "caution": "Some of these results are doubtful; see the notes after them.", "values": {"static_permittivity": 10.4, "electronic_permittivity": 4.66, "ionic_permittivity": 5.71, "refractive_index": 2.16, "principal_refractive_indices": [2.068, 2.136, 2.268], "birefringence": 0.2, "reflectance_below_the_gap": 0.135, "electronic_polarisability_Å3_per_formula_unit": 11.8, "static_permittivity_tensor": [[13.5, 0, 0], [0, 9.24, 0], [0, 0, 8.4]], "electronic_permittivity_tensor": [[5.14, 0, 0], [0, 4.56, 0], [0, 0, 4.28]], "born_charges_e": [{"site": "Hg", "mean": 2.95, "tensor": [[3.16, 0, 0], [0, 2.88, -0.82], [0, 0.66, 2.81]]}, {"site": "Cr", "mean": 3.76, "tensor": [[4.61, 0, 0], [0, 3.79, 0], [0, 0, 2.87]]}, {"site": "O1", "mean": -1.36, "tensor": [[-0.39, 0, 0], [0, -1.88, -1.37], [0, -1.37, -1.82]]}, {"site": "O2", "mean": -1.99, "tensor": [[-3.5, -1.69, 0], [-1.52, -1.46, 0], [0, 0, -1.02]]}], "infrared_active_frequencies_cm-1": [55, 75, 105, 127, 150, 157, 247, 353, 364, 387, 410, 785, 837, 928, 936], "permittivity_that_each_adds": [0.46, 0.69, 0.4, 0.59, 0.6, 1.44, 0.31, 0.01, 0.01, 0.02, 0.03, 0.63, 0.21, 0.17, 0.13], "other_optical_frequencies_cm-1": [49, 79, 82, 90, 111, 134, 187, 281, 319, 345, 372, 379, 381, 389, 734, 823, 921, 941], "highest_polar_longitudinal_frequency_cm-1": 994}, "structure": {"cell": {"a": 5.734, "b": 8.803, "c": 7.135}, "sites": [["Hg", "4a", 0, 0, 0], ["Cr", "4c", 0, 0.3624, 0.25], ["O", "8f", 0, 0.2583, 0.0637], ["O", "8g", 0.2403, 0.4716, 0.25]], "relaxed_in": "r²SCAN", "starting_structure": "a calculated one from the Materials Project"}, "ground_state": {"method": "r²SCAN", "program": "dft", "energy_above_hull_meV_per_atom": 0, "magnetic_order": "none"}, "notes_on_the_results": {"notes": ["The k-mesh may be coarse for the vibrations. It wasn't refined further, since a small error in their forces would change the static permittivity by under 4%.", "Of the 5.71 that the ions add to the mean permittivity, 1.44 comes from the vibration at 157 cm⁻¹ (kinetic energy 62% O, 24% Hg and 14% Cr), 0.69 from that at 75 cm⁻¹ (80% O and 12% Hg) and 0.63 from that at 785 cm⁻¹ (63% O and 37% Cr). The lowest vibration that adds 0.1 or more is at 55 cm⁻¹ (79% Hg and 19% O), and adds 0.46. The polar vibrations' mean frequency, weighted by what each adds and taken over inverse squares, is 114 cm⁻¹.", "The lowest optical vibration's kinetic energy is 95% Hg, and the highest one's 66% O and 34% Cr.", "The structure's symmetry forbids piezoelectricity."]}, "run_times": {"this_property": ["r²SCAN DFPT Γ-point phonons, permittivity and Born charges with their ground state (12 atoms, 96 k-points, further k-points of its own for the field's response): 26 s on 16 vCPUs (AMD EPYC)."]}}